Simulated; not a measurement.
{"series": "Cl on N in GaN", "what_changes": "the dopant's concentration, and with it the shape of its ordered array", "about": "These values are gathered from the members' own records, and the series may have further members that aren't given here. A pair of members is compared in the methods that have both. The methods disagree on it if two put it in opposite orders, each by more than any stated margin, and it's otherwise too close to tell if one is within that margin. Signs are counted likewise. A percentage is null where the mean size is within the margin. Agreement between methods doesn't show that they're right.", "quantities": [{"quantity": "free electrons for each dopant, with holes negative", "methods_and_checks": ["Plane-wave PAW calculations in VASP 6.6.1 (our patched build) of ordered supercells with the undoped lattice, on r²SCAN's structures (with rVV10 in a layered host), with no spin–orbit coupling. Our own script unfolds their bands onto the host's."], "members": [{"member": "1.39% of the N sites (6.1×10²⁰ cm⁻³)", "r²SCAN": 2.0, "TASK": 2.0, "LAK": 2.0}, {"member": "2.78% of the N sites (1.2×10²¹ cm⁻³)", "note": "In HSE06, r²SCAN, TASK and LAK its effect on the Fermi level is uncertain.", "HSE06": 2.0, "r²SCAN": 2.0, "TASK": 2.0, "LAK": 2.0}, {"member": "6.25% of the N sites (2.7×10²¹ cm⁻³)", "note": "The dopant's neighbours lie only 2.40 Å from the next dopant's, so this structure and its levels may be peculiar to this array. In r²SCAN its carriers are neither clearly free nor clearly bound. In HSE06, r²SCAN, TASK and LAK a band edge isn't well defined.", "HSE06": 0.0, "TASK": 0.0, "LAK": 0.0}], "agreement": {"margin": 0.15, "all methods": {"on_each_member's_sign": {"agree": 2, "disagree": 0, "too_close_to_tell": 1}, "on_each_pair's_order": {"agree": 2, "disagree": 0, "too_close_to_tell": 1}}, "LAK against TASK": {"on_each_member's_sign": {"agree": 2, "disagree": 0, "too_close_to_tell": 1}, "on_each_pair's_order": {"agree": 2, "disagree": 0, "too_close_to_tell": 1}, "mean_difference": 0.0, "mean_absolute_difference_as_percent_of_the_mean_size": 0.0, "mean_absolute_difference_in_changes_between_members_as_percent_of_their_mean_size": 0.0}, "r²SCAN against TASK": {"on_each_member's_sign": {"agree": 2, "disagree": 0}, "on_each_pair's_order": {"agree": 0, "disagree": 0, "too_close_to_tell": 1}, "mean_difference": 0.0, "mean_absolute_difference_as_percent_of_the_mean_size": 0.0, "mean_absolute_difference_in_changes_between_members_as_percent_of_their_mean_size": null}, "HSE06 against TASK": {"on_each_member's_sign": {"agree": 1, "disagree": 0, "too_close_to_tell": 1}, "on_each_pair's_order": {"agree": 1, "disagree": 0}, "mean_difference": 0.0, "mean_absolute_difference_as_percent_of_the_mean_size": 0.0, "mean_absolute_difference_in_changes_between_members_as_percent_of_their_mean_size": 0.0}}}, {"quantity": "the change in the gap between the host's band edges, at the undoped lattice, in eV", "methods_and_checks": ["Plane-wave PAW calculations in VASP 6.6.1 (our patched build) of ordered supercells with the undoped lattice, on r²SCAN's structures (with rVV10 in a layered host), with no spin–orbit coupling. Our own script unfolds their bands onto the host's. None of these functionals has the carriers' dynamical screening, which narrows a real doped crystal's gap, and only the hybrid has part of their exchange. The gap's narrowing by carriers missed our check: for Si in β-Ga₂O₃ and Zn in GaAs, HSE06 gave only about 12% of that inferred from measurements, and the meta-GGAs about 5%. For 11 isovalent dopants in tetrahedral hosts and In₂O₃, HSE06's change of gap, with the lattice free, always had the measured sign, and a median error of 0.02 eV, or 18% (15 to 34% in the meta-GGAs). It missed our check on the differences between one host's dopants. The array's shape matters. For 147 dopants in two shapes of cell, scaled to one concentration, r²SCAN's change of gap differed by a median of 0.012 eV (28% of it), and for one in ten by over 0.04 eV, or more than its own size. The edges are the host's own, at Γ and at Γ, and each is the mean of any states that the dopant splits, at one k-point of the cell. Its own states, a split-off one or another valley may lie further into the gap."], "members": [{"member": "1.39% of the N sites (6.1×10²⁰ cm⁻³)", "r²SCAN": -0.026, "TASK": -0.051, "LAK": -0.033}, {"member": "2.78% of the N sites (1.2×10²¹ cm⁻³)", "note": "In HSE06, r²SCAN, TASK and LAK its effect on the Fermi level is uncertain.", "HSE06": -0.213, "r²SCAN": -0.049, "TASK": -0.098, "LAK": -0.062}, {"member": "6.25% of the N sites (2.7×10²¹ cm⁻³)", "note": "The dopant's neighbours lie only 2.40 Å from the next dopant's, so this structure and its levels may be peculiar to this array. In r²SCAN its carriers are neither clearly free nor clearly bound. In HSE06, r²SCAN, TASK and LAK a band edge isn't well defined."}], "agreement": {"margin": 0.01, "all methods": {"on_each_member's_sign": {"agree": 2, "disagree": 0}, "on_each_pair's_order": {"agree": 1, "disagree": 0}}, "TASK against r²SCAN": {"on_each_member's_sign": {"agree": 2, "disagree": 0}, "on_each_pair's_order": {"agree": 1, "disagree": 0}, "mean_difference": -0.037, "mean_absolute_difference_as_percent_of_the_mean_size": 98.7, "mean_absolute_difference_in_changes_between_members_as_percent_of_their_mean_size": 104.3}, "LAK against r²SCAN": {"on_each_member's_sign": {"agree": 2, "disagree": 0}, "on_each_pair's_order": {"agree": 1, "disagree": 0}, "mean_difference": -0.01, "mean_absolute_difference_as_percent_of_the_mean_size": 26.7, "mean_absolute_difference_in_changes_between_members_as_percent_of_their_mean_size": 26.1}}}, {"quantity": "the change in the gap once the lattice is free, in eV", "methods_and_checks": ["Plane-wave PAW calculations in VASP 6.6.1 (our patched build) of ordered supercells with the undoped lattice, on r²SCAN's structures (with rVV10 in a layered host), with no spin–orbit coupling. Our own script unfolds their bands onto the host's. None of these functionals has the carriers' dynamical screening, which narrows a real doped crystal's gap, and only the hybrid has part of their exchange. The gap's narrowing by carriers missed our check: for Si in β-Ga₂O₃ and Zn in GaAs, HSE06 gave only about 12% of that inferred from measurements, and the meta-GGAs about 5%. For 11 isovalent dopants in tetrahedral hosts and In₂O₃, HSE06's change of gap, with the lattice free, always had the measured sign, and a median error of 0.02 eV, or 18% (15 to 34% in the meta-GGAs). It missed our check on the differences between one host's dopants. The array's shape matters. For 147 dopants in two shapes of cell, scaled to one concentration, r²SCAN's change of gap differed by a median of 0.012 eV (28% of it), and for one in ten by over 0.04 eV, or more than its own size. The edges are the host's own, at Γ and at Γ, and each is the mean of any states that the dopant splits, at one k-point of the cell. Its own states, a split-off one or another valley may lie further into the gap. To that is added the undoped host's change of gap, in r²SCAN, under the strain that would free the doped cell."], "members": [{"member": "1.39% of the N sites (6.1×10²⁰ cm⁻³)", "r²SCAN": -0.132, "TASK": -0.157, "LAK": -0.139}, {"member": "2.78% of the N sites (1.2×10²¹ cm⁻³)", "note": "In HSE06, r²SCAN, TASK and LAK its effect on the Fermi level is uncertain.", "HSE06": -0.418, "r²SCAN": -0.253, "TASK": -0.303, "LAK": -0.267}, {"member": "6.25% of the N sites (2.7×10²¹ cm⁻³)", "note": "The dopant's neighbours lie only 2.40 Å from the next dopant's, so this structure and its levels may be peculiar to this array. In r²SCAN its carriers are neither clearly free nor clearly bound. In HSE06, r²SCAN, TASK and LAK a band edge isn't well defined."}], "agreement": {"margin": 0.01, "all methods": {"on_each_member's_sign": {"agree": 2, "disagree": 0}, "on_each_pair's_order": {"agree": 1, "disagree": 0}}, "TASK against r²SCAN": {"on_each_member's_sign": {"agree": 2, "disagree": 0}, "on_each_pair's_order": {"agree": 1, "disagree": 0}, "mean_difference": -0.0375, "mean_absolute_difference_as_percent_of_the_mean_size": 19.5, "mean_absolute_difference_in_changes_between_members_as_percent_of_their_mean_size": 20.7}, "LAK against r²SCAN": {"on_each_member's_sign": {"agree": 2, "disagree": 0}, "on_each_pair's_order": {"agree": 1, "disagree": 0}, "mean_difference": -0.0105, "mean_absolute_difference_as_percent_of_the_mean_size": 5.5, "mean_absolute_difference_in_changes_between_members_as_percent_of_their_mean_size": 5.8}}}, {"quantity": "the Fermi level's depth into the conduction band, in eV", "methods_and_checks": ["Plane-wave PAW calculations in VASP 6.6.1 (our patched build) of ordered supercells with the undoped lattice, on r²SCAN's structures (with rVV10 in a layered host), with no spin–orbit coupling. Our own script unfolds their bands onto the host's. The rise of the absorption edge, or of the Fermi level over the valence edge, missed our check: for 10 donors in oxides and GaN, HSE06's was always above the measured one, by a median of 0.24 eV, or 82%, and the meta-GGAs' by 0.23 to 0.29 eV. It had the right order in 39 of the 41 pairs of one lab's samples that differ by over 0.05 eV. Between two shapes of cell, for 120 donors and acceptors in r²SCAN, the dopant's effect on the Fermi level differed by a median of 0.006 eV (2% of its depth), and for one in ten by over 0.04 eV (9%). Its effect on the mass differed by under 4% of the mass for nine in ten."], "members": [{"member": "1.39% of the N sites (6.1×10²⁰ cm⁻³)", "r²SCAN": 1.334, "TASK": 1.322, "LAK": 1.298}, {"member": "2.78% of the N sites (1.2×10²¹ cm⁻³)", "note": "In HSE06, r²SCAN, TASK and LAK its effect on the Fermi level is uncertain.", "HSE06": 1.826, "r²SCAN": 1.744, "TASK": 1.745, "LAK": 1.715}], "agreement": {"margin": 0.03, "all methods": {"on_each_member's_sign": {"agree": 2, "disagree": 0}, "on_each_pair's_order": {"agree": 1, "disagree": 0}}, "TASK against r²SCAN": {"on_each_member's_sign": {"agree": 2, "disagree": 0}, "on_each_pair's_order": {"agree": 1, "disagree": 0}, "mean_difference": -0.0055, "mean_absolute_difference_as_percent_of_the_mean_size": 0.4, "mean_absolute_difference_in_changes_between_members_as_percent_of_their_mean_size": 3.2}, "LAK against r²SCAN": {"on_each_member's_sign": {"agree": 2, "disagree": 0}, "on_each_pair's_order": {"agree": 1, "disagree": 0}, "mean_difference": -0.0325, "mean_absolute_difference_as_percent_of_the_mean_size": 2.1, "mean_absolute_difference_in_changes_between_members_as_percent_of_their_mean_size": 1.7}}}, {"quantity": "the electrons' optical mass, in free electron masses", "methods_and_checks": ["Plane-wave PAW calculations in VASP 6.6.1 (our patched build) of ordered supercells with the undoped lattice, on r²SCAN's structures (with rVV10 in a layered host), with no spin–orbit coupling. Our own script unfolds their bands onto the host's. The masses missed our check against measured plasma energies: for 10 pairs of host and dopant, HSE06's median error was 32%, and the meta-GGAs' 19 to 34%. In HSE06, Mo in In₂O₃ got no mass, and counts as a miss. P in Ge was within 1%, Sn in In₂O₃ about 10% too light, C in GaAs 45% too heavy, and Nb in SrTiO₃ 65% too light. Two labs' masses for Al in ZnO themselves differ by a factor of 1.8. Between two shapes of cell, for 120 donors and acceptors in r²SCAN, the dopant's effect on the Fermi level differed by a median of 0.006 eV (2% of its depth), and for one in ten by over 0.04 eV (9%). Its effect on the mass differed by under 4% of the mass for nine in ten."], "members": [{"member": "1.39% of the N sites (6.1×10²⁰ cm⁻³)", "r²SCAN": 0.466, "TASK": 0.448, "LAK": 0.463}, {"member": "2.78% of the N sites (1.2×10²¹ cm⁻³)", "note": "In HSE06, r²SCAN, TASK and LAK its effect on the Fermi level is uncertain.", "HSE06": 0.599, "r²SCAN": 0.642, "TASK": 0.623, "LAK": 0.636}], "agreement": {"margin": 0.05, "all methods": {"on_each_member's_sign": {"agree": 2, "disagree": 0}, "on_each_pair's_order": {"agree": 1, "disagree": 0}}, "TASK against r²SCAN": {"on_each_member's_sign": {"agree": 2, "disagree": 0}, "on_each_pair's_order": {"agree": 1, "disagree": 0}, "mean_difference": -0.0185, "mean_absolute_difference_as_percent_of_the_mean_size": 3.3, "mean_absolute_difference_in_changes_between_members_as_percent_of_their_mean_size": 0.6}, "LAK against r²SCAN": {"on_each_member's_sign": {"agree": 2, "disagree": 0}, "on_each_pair's_order": {"agree": 1, "disagree": 0}, "mean_difference": -0.0045, "mean_absolute_difference_as_percent_of_the_mean_size": 0.8, "mean_absolute_difference_in_changes_between_members_as_percent_of_their_mean_size": 1.7}}}, {"quantity": "the electrons' optical mass over that of the undoped host's rigid bands with as many, less one, in %", "methods_and_checks": ["Plane-wave PAW calculations in VASP 6.6.1 (our patched build) of ordered supercells with the undoped lattice, on r²SCAN's structures (with rVV10 in a layered host), with no spin–orbit coupling. Our own script unfolds their bands onto the host's. Between two shapes of cell, for 120 donors and acceptors in r²SCAN, the dopant's effect on the Fermi level differed by a median of 0.006 eV (2% of its depth), and for one in ten by over 0.04 eV (9%). Its effect on the mass differed by under 4% of the mass for nine in ten."], "members": [{"member": "1.39% of the N sites (6.1×10²⁰ cm⁻³)", "r²SCAN": 1.0, "TASK": 1.0, "LAK": 1.0}, {"member": "2.78% of the N sites (1.2×10²¹ cm⁻³)", "note": "In HSE06, r²SCAN, TASK and LAK its effect on the Fermi level is uncertain.", "HSE06": 3.0, "r²SCAN": 6.0, "TASK": 9.0, "LAK": 7.0}], "agreement": {"margin": 8.0, "all methods": {"on_each_member's_sign": {"agree": 0, "disagree": 0, "too_close_to_tell": 2}, "on_each_pair's_order": {"agree": 0, "disagree": 0, "too_close_to_tell": 1}}, "TASK against r²SCAN": {"on_each_member's_sign": {"agree": 0, "disagree": 0, "too_close_to_tell": 2}, "on_each_pair's_order": {"agree": 0, "disagree": 0, "too_close_to_tell": 1}, "mean_difference": 1.5, "mean_absolute_difference_as_percent_of_the_mean_size": null, "mean_absolute_difference_in_changes_between_members_as_percent_of_their_mean_size": null}, "LAK against r²SCAN": {"on_each_member's_sign": {"agree": 0, "disagree": 0, "too_close_to_tell": 2}, "on_each_pair's_order": {"agree": 0, "disagree": 0, "too_close_to_tell": 1}, "mean_difference": 0.5, "mean_absolute_difference_as_percent_of_the_mean_size": null, "mean_absolute_difference_in_changes_between_members_as_percent_of_their_mean_size": null}}}, {"quantity": "the rise of the vertical absorption edge with electrons, at the undoped lattice, in eV", "methods_and_checks": ["Plane-wave PAW calculations in VASP 6.6.1 (our patched build) of ordered supercells with the undoped lattice, on r²SCAN's structures (with rVV10 in a layered host), with no spin–orbit coupling. Our own script unfolds their bands onto the host's. None of these functionals has the carriers' dynamical screening, which narrows a real doped crystal's gap, and only the hybrid has part of their exchange. The rise of the absorption edge, or of the Fermi level over the valence edge, missed our check: for 10 donors in oxides and GaN, HSE06's was always above the measured one, by a median of 0.24 eV, or 82%, and the meta-GGAs' by 0.23 to 0.29 eV. It had the right order in 39 of the 41 pairs of one lab's samples that differ by over 0.05 eV."], "members": [{"member": "1.39% of the N sites (6.1×10²⁰ cm⁻³)", "r²SCAN": 1.493, "TASK": 1.46, "LAK": 1.449}, {"member": "2.78% of the N sites (1.2×10²¹ cm⁻³)", "note": "In HSE06, r²SCAN, TASK and LAK its effect on the Fermi level is uncertain.", "HSE06": 1.923, "r²SCAN": 1.992, "TASK": 1.949, "LAK": 1.946}], "agreement": {"margin": 0.03, "all methods": {"on_each_member's_sign": {"agree": 2, "disagree": 0}, "on_each_pair's_order": {"agree": 1, "disagree": 0}}, "TASK against r²SCAN": {"on_each_member's_sign": {"agree": 2, "disagree": 0}, "on_each_pair's_order": {"agree": 1, "disagree": 0}, "mean_difference": -0.038, "mean_absolute_difference_as_percent_of_the_mean_size": 2.2, "mean_absolute_difference_in_changes_between_members_as_percent_of_their_mean_size": 2.0}, "LAK against r²SCAN": {"on_each_member's_sign": {"agree": 2, "disagree": 0}, "on_each_pair's_order": {"agree": 1, "disagree": 0}, "mean_difference": -0.045, "mean_absolute_difference_as_percent_of_the_mean_size": 2.6, "mean_absolute_difference_in_changes_between_members_as_percent_of_their_mean_size": 0.4}}}, {"quantity": "the lattice's mean linear strain over the dopants' density, in Å³", "methods_and_checks": ["r²SCAN in VASP 6.6.1 (our patched build): the stress of an ordered supercell, relaxed at the undoped lattice, over the host's stiffness. Against measured lattices, for 17 dopants in Si, Ge, diamond, GaAs, GaSb and two oxides, the median error in the strain over the dopants' density was 0.25 Å³, or 9%, with every sign right, which passed our check. In those oxides, Nb's in SrTiO₃ was 1% too large, and Sn's in In₂O₃ 37% too small. It has no layered host."], "members": [{"member": "1.39% of the N sites (6.1×10²⁰ cm⁻³)", "r²SCAN": 7.94}, {"member": "2.78% of the N sites (1.2×10²¹ cm⁻³)", "note": "In HSE06, r²SCAN, TASK and LAK its effect on the Fermi level is uncertain.", "r²SCAN": 7.67}, {"member": "6.25% of the N sites (2.7×10²¹ cm⁻³)", "note": "The dopant's neighbours lie only 2.40 Å from the next dopant's, so this structure and its levels may be peculiar to this array. In r²SCAN its carriers are neither clearly free nor clearly bound. In HSE06, r²SCAN, TASK and LAK a band edge isn't well defined.", "r²SCAN": 5.93}]}]}